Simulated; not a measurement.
{"formula": "TbTmO2(OH)2", "space_group": "Pm", "property": "effective masses", "method": {"name": "r²SCAN without spin–orbit coupling or phonons, as the bare bands' conductivity masses, averaged over each edge's carriers at 300 K", "program": "Our DFT code and BoltzTraP2 26.3.1", "known_error": "We have no test with 4f electrons in the core, and in our tests against HSE06 with spin–orbit coupling, r²SCAN's mean masses were 8% off for the electrons of 12 semiconductors and 13% off for the holes of nine, which were mostly too light."}, "notes": ["A carrier's mass is the harmonic mean over directions.", "The distance to the next band is the least at one k-point, among the states within 0.1 eV of the edge.", "Real 4f levels, which are left out, can lie within the gap, and then take the place of a band edge.", "Coordinates of k are in the reciprocal axes of the conventional cell.", "The remaining notes are on the crystal's structure and ground state.", "Tb and Tm are calculated as trivalent, with their 4f electrons held in the core, so those moments and levels are left out. Their PAW files are pslibrary's, regenerated with an added f projector that was set by agreement with VASP.", "Tb's filled 4f level can really lie above the anions' bands, and narrow the gap greatly. Tm's empty 4f level may really lie below the conduction band, and narrow the gap.", "The gap in r²SCAN is usually too narrow, unless a real 4f level lies inside it."], "values": {"electron_mass_mₑ": 0.48, "electron_masses_by_direction_mₑ": {"along b": 0.41, "normal to the bc plane": 0.5, "along c": 0.55}, "electron_density_of_states_mass_mₑ": 0.47, "effective_density_of_conduction_states_at_300_K_per_cm3": 8.1e+18, "conduction_bottom_at": "Γ", "distance_to_the_next_conduction_band_eV": 0.58, "hole_mass_mₑ": 1.6, "hole_masses_by_direction_mₑ": {"along a": 0.92, "along b": 1.4, "normal to the ab plane": 14}, "hole_density_of_states_mass_mₑ": 2.3, "effective_density_of_valence_states_at_300_K_per_cm3": 9e+19, "valence_top_at": "zone-boundary point k = (0, 0, 0.5)", "distance_to_the_next_valence_band_eV": 0.38}, "structure": {"cell": {"a": 4.275, "b": 3.605, "c": 5.923, "beta": 109.09}, "sites": [["Tb", "1a", 0, 0, 0], ["Tm", "1b", 0.3339, 0.5, 0.6215], ["O", "1a", 0.4212, 0, 0.3781], ["O", "1a", 0.4294, 0, 0.855], ["O", "1b", 0.8969, 0.5, 0.7531], ["O", "1b", 0.9209, 0.5, 0.2546], ["H", "1a", 0.6556, 0, 0.4053], ["H", "1b", 0.6928, 0.5, 0.247]], "relaxed_in": "r²SCAN", "starting_structure": "a calculated one from the Open Quantum Materials Database"}, "ground_state": {"method": "r²SCAN", "program": "our DFT code", "energy_above_hull_meV_per_atom": 3, "magnetic_order_without_4f_moments": "none"}, "run_times": {"this_property": ["Our DFT code, r²SCAN single point with band energies, 5 runs (8 atoms, 96 k-points): from 15 s (bands at 162 k-points) to 31 s (bands at 282 k-points) on 4 vCPUs (Intel Xeon), summing to 1.7 min.", "BoltzTraP2, band interpolation and Boltzmann transport (8 atoms, 3 bands, 668 irreducible k-points): 9 s on 4 vCPUs (AMD EPYC).", "Together these used 7.3 vCPU-minutes."]}}